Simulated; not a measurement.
{"step": "Si3H8* → SiH3SiHSiH3* + H*", "face": "HfSi(210)", "about": "Part of a network of reactions for the thermal atomic layer deposition of HfSi on itself. The slab was cut from the crystal at rev-vdW-DF2's lattice (a = 6.878, b = 3.778, c = 5.234 Å), and is 6.0 Å thick, with its lowest 42% of atoms held and Si outermost. In rev-vdW-DF2 it had the lowest surface energy of 39 endings of 9 low-index faces that aren't polar, each in its smallest cell, at chemical potentials midway between those of the film's equilibria with its two neighbouring solids. In rev-vdW-DF2's tests of this slab with Cl, CO and an adatom, a finer k-mesh than the energies' moved an energy of adsorption by up to 0.004 eV (0.2%), a wider cell (where the site was the same) by 0.009 eV (0.5%), and more held layers by 0.07 eV (4.1%), where the percentages are of those energies' mean size.", "method": "Plane-wave PAW DFT in our DFT code. rev-vdW-DF2 made the structures and vibrations, from starts that learned potentials proposed, and r²SCAN+rVV10, optB88-vdW and RPBE are single points on those structures. optB88-vdW is close kin to rev-vdW-DF2, so their agreement shows little, and RPBE has no dispersion, so it binds large fragments too weakly. A star marks what is adsorbed. Each fragment is alone in its cell on a clean face, where a film that grows is crowded and rough. Energies are electronic, with no zero-point energy unless they say so. The slab is Hf24Si24, with its lowest 20 atoms held, in a cell of 1.07 nm² by 22.5 Å, with a dipole correction. Its k-mesh is 2×2 shifted for structures and 3×3 for energies, which are extrapolated from a Gaussian smearing of 0.2 eV. Each energy had a search for lower electronic states. rev-vdW-DF2's also tested for a magnet, and the other methods have spin only where it found one. Wavenumbers are with the slab held still, so by the reduced mass the stretch of a bond to one of its atoms is too low, by up to about half where that atom is much the lighter. Reactants and products are each at their lowest found, and apart, from runs that aren't among those timed here. For a metal complex that any cycle doses, a whole silane, H2, O2, O3 and N2O, that is only among the forms in which it lands from the gas. Free molecules and solids were relaxed in rev-vdW-DF2 too, in cells and meshes of their own, and each method has one cutoff for them and the slab. Atoms count as bonded within 1.22 times the sum of their covalent radii plus 0.1 Å, and hollows of different stacking aren't told apart.", "search": "The learned potential PET-MAD began 18 scans and 40 guesses with the bonds half made, and refined the lowest, which it also tried at 24 other places. Another learned potential climbed from 32 copies of the lowest tops. DFT tried 4 of the lowest paths, and a lower one may exist. Moves between sites and conformers are taken to be faster than the step. One calculator jumped between all these structures, which is the likely cause of any warning on its trajectory's energy.", "known_errors": ["Against 15 barriers of small molecules on Ru, Rh, Ir and NiAl, derived from measurements (three are those of functionals that match molecular beams, one of them RPBE), the mean absolute error was 0.41 eV (46% of the mean size) in rev-vdW-DF2, 0.50 (55%) in r²SCAN+rVV10, 0.35 (39%) in optB88-vdW and 0.16 (18%) in RPBE. On average rev-vdW-DF2 put the 7 from the gas 0.56 eV (77%) too low, the 5 splittings on the surface 0.29 eV (31%) too low and the 3 recombinations 0.28 eV (22%) too high. In rev-vdW-DF2, 29 differences between them of over 0.2 eV (0.87 on average) were 58% off, and 86% had the right sign. So rev-vdW-DF2 missed our pass mark (0.2 eV and 25%, with differences under 50% off and 85% right in sign). RPBE met it. Trends between faces are barely tested. No measured case had a halogen, a precursor or a large ligand, or was on Mo or a silicide.", "A random 162 steps were searched again on PET-MAD alone, about three times as hard and from another seed. In rev-vdW-DF2 its top was over 0.1 eV lower (about 14% of a typical barrier) in 24, and that much higher in 11. Only 10 of the lower ones were converged saddles that lead to the products, and those were at most 0.5 eV lower.", "As a test of the program alone, VASP made r²SCAN+rVV10 single points on the same structures for 1099 steps of smaller fragments without spin. Its barriers differed from our DFT code's by a mean 0.004 eV (0.6% of their mean size), and by at most 0.03."], "outcome": "The top is a saddle that was converged on DFT's forces, with a negative curvature along its mode. DFT relaxations from its two sides gave the structures before and after it. Those could stop at 0.05 eV/Å, so either may be a shelf and no true minimum.", "top_above_the_reactants_eV": {"rev-vdW-DF2": 0.7, "r²SCAN+rVV10": 0.76, "optB88-vdW": 0.62, "RPBE": 0.58, "range": "0.18 eV, 27% of their mean size (0.14 eV without RPBE)"}, "top_above_the_free_molecule_eV": {"rev-vdW-DF2": -1.84, "r²SCAN+rVV10": -1.86, "optB88-vdW": -1.63, "RPBE": -0.41, "range": "1.45 eV, 101% of their mean size (0.23 eV without RPBE)", "signs": "agree"}, "rates": {"about": "By transition-state theory, at kT/h over the highest in free energy of the top and the two sides, with no tunnelling, diffusion or count of equivalent paths. Where two fragments meet, a constant is per site, and is to be multiplied by both coverages. The adsorbate's atoms vibrate harmonically on a rigid slab, with imaginary modes and those under 50 cm⁻¹ raised to that, which understates the entropy of what is loosely bound.", "°C": [200, 300, 400], "forward": {"rev-vdW-DF2_zero_point_change_to_the_top_eV": -0.08, "rev-vdW-DF2_prefactor_over_the_top_at_300_°C_per_s": "2.9e+13", "log10_rate_constant_per_s": {"rev-vdW-DF2": [6.7, 8.0, 8.9], "r²SCAN+rVV10": [6.1, 7.5, 8.4], "optB88-vdW": [7.5, 8.7, 9.5], "RPBE": [8.0, 9.0, 9.8], "range": [1.9, 1.5, 1.4], "range_without_RPBE": [1.4, 1.2, 1.1]}}, "backward": {"rev-vdW-DF2_zero_point_change_to_the_top_eV": -0.06, "rev-vdW-DF2_prefactor_over_the_top_at_300_°C_per_s": "1.7e+13", "log10_rate_constant_per_s": {"rev-vdW-DF2": [5.6, 7.0, 8.0], "r²SCAN+rVV10": [4.8, 6.3, 7.4], "optB88-vdW": [6.0, 7.4, 8.3], "RPBE": [6.6, 7.8, 8.7], "range": [1.8, 1.5, 1.3], "range_without_RPBE": [1.2, 1.1, 0.9]}}, "from_the_gas": {"about": "Of an ideal gas that is trapped at every collision, and then either leaves or takes this step, on 15 sites a nm².", "collisions_per_site_and_s_at_10_Pa": [8400.0, 7600.0, 7000.0], "log10_chance_per_collision": {"rev-vdW-DF2": [0.0, 0.0, 0.0], "r²SCAN+rVV10": [0.0, 0.0, 0.0], "optB88-vdW": [0.0, 0.0, 0.0], "RPBE": [-1.1, -1.9, -2.4], "range": [1.1, 1.9, 2.4], "range_without_RPBE": [0.0, 0.0, 0.0]}}}, "in_rev-vdW-DF2": {"apart": {"Si3H8*": "Si to 2 Hf and 1 Si (×2); H to 1 Hf (×4); Si to 2 Hf", "H*": "H to 2 Hf", "SiH3SiHSiH3*": "Si to 2 Hf and 1 Si; H to 1 Hf (×3); Si to 3 Hf and 1 Si; Si to 1 Hf"}, "along_the_path": {"before": {"eV_against_the_top_on_the_structures_mesh": -0.49, "parting_Si5–H6_Å": 1.62, "bonded": "Si to 2 Hf; H to 1 Hf (×3); Si to 2 Hf and 1 Si"}, "top": {"eV_against_the_top_on_the_structures_mesh": 0.0, "parting_Si5–H6_Å": 2.16, "bonded": "Si to 2 Hf; H to 1 Hf (×3); Si to 2 Hf and 1 Si; Si to 1 Hf"}, "after": {"eV_against_the_top_on_the_structures_mesh": -0.11, "parting_Si5–H6_Å": 2.72, "bonded": "Si to 2 Hf (×2); H to 1 Hf (×2); H to 2 Hf"}}, "at_the_top": {"bonds_to_the_slab_Å": {"Si1–Hf(s)": [2.78, 2.88], "H3–Hf(s)": [2.0], "Si5–Hf(s)": [2.79, 2.79], "Si5–Si(s)": [2.9], "H6–Hf(s)": [1.97], "Si8–Hf(s)": [3.36], "H11–Hf(s)": [2.09]}, "own_bonds_Å": {"Si1–H2": 1.5, "Si1–H3": 1.64, "Si1–H4": 1.51, "Si1–Si5": 2.71, "Si5–H7": 1.52, "Si5–Si8": 2.4, "Si8–H9": 1.49, "Si8–H10": 1.5, "Si8–H11": 1.56}, "bader_charge_e": -1.25, "bader_charges_e": {"Si1": 1.46, "Si5": 0.52, "Si8": 1.75}, "work_function_eV": {"clean": 4.4, "with_it": 4.72}, "d_band_centre_of_the_bonded_atoms_when_clean_eV": 1.39, "largest_move_of_a_slab_atom_Å": 0.27, "wavenumbers_cm-1": "645i 84 99 139 151 164 226 228 248 259 334 384 417 460 485 563 575 643 643 777 786 885 910 981 1241 1340 1449 1852 1997 2060 2077 2087 2151", "structure_Å": "Si1 0.00 0.00 1.72; H2 0.23 0.94 2.87; H3 -1.56 0.47 1.54; H4 -0.29 -1.32 2.39; Si5 2.64 0.59 1.56; H6 4.41 1.58 0.82; H7 2.96 -0.22 2.80; Si8 2.47 2.80 2.46; H9 1.21 3.16 3.17; H10 3.61 3.00 3.42; H11 2.77 4.06 1.58; Hf(s) 1.29 -0.23 -0.74; Hf(s) -1.68 1.07 -0.36; Si(s) 2.78 2.01 -0.96; Hf(s) 4.58 0.02 -0.36; Hf(s) 2.24 4.61 -0.36"}}, "run_times": ["a search for a fragment's poses with the learned potential PET-MAD (59 atoms): 627 s on 16 vCPUs (AMD EPYC).", "a search for a step's saddles with the learned potential PET-MAD (59 atoms): 590 s on 16 vCPUs (AMD EPYC).", "rev-vdW-DF2 search for a saddle and its ends in our DFT code, with the learned potential PET-MAD choosing the steps, 2 runs (59 atoms): 327 to 1,264 s each on 16 vCPUs (Intel Xeon).", "rev-vdW-DF2 relaxation of a slab in our DFT code (48 atoms): 69 s on 16 vCPUs (Intel Xeon).", "rev-vdW-DF2 single point on a slab in our DFT code, with a search for lower electronic states, 3 runs (48 to 59 atoms): 25 to 248 s each on 16 vCPUs (Intel Xeon).", "r²SCAN+rVV10 single point on a slab in our DFT code, with a search for lower electronic states, 2 runs (48 to 59 atoms): 89 to 90 s each on 16 vCPUs (AMD EPYC).", "optB88-vdW single point on a slab in our DFT code, with a search for lower electronic states, 2 runs (48 to 59 atoms): 50 to 111 s each on 16 vCPUs (AMD EPYC, Intel Xeon).", "RPBE single point on a slab in our DFT code, with a search for lower electronic states, 2 runs (48 to 59 atoms): 24 to 35 s each on 16 vCPUs (AMD EPYC).", "searches for saddles and their ends with a learned potential, and not DFT (59 atoms): 25 s on one shared H100.", "rev-vdW-DF2 force constants of an adsorbate by finite differences in our DFT code, 2 runs (59 atoms): 309 to 449 s each on 16 vCPUs (AMD EPYC)."]}